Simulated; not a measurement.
{"formula": "Rb2K2V2O7", "space_group": "C2/m", "property": "Bader charges", "method": {"name": "r²SCAN, with Bader's analysis of the density", "program": "our DFT code", "known_error": "In our tests on over 100 crystals, our DFT code's and VASP's mean charges of an element differed by 0.01 e in the median, and by about 0.3 e at most, in perchlorates, where our DFT code's match a calculation with all the electrons."}, "notes": ["Sites are numbered by element in the order of the structure's list, and are given only where an element's atoms differ by 0.05 e or more.", "A Bader charge is not an oxidation state: in a salt it's usually smaller, and in an alloy it also counts how the atoms share the space.", "Our own script averages the atoms' charges, and gives any maximum of the density on a bond between two like atoms of a non-metal or metalloid to those atoms.", "The remaining notes are on the crystal's structure and ground state.", "In a chromate or an alkali metal's vanadate, the gap in r²SCAN can be too wide, as four were by 15 to 23% in our tests."], "caution": "The crystal's structure or ground state is in some doubt; see the notes after the results.", "structure": {"cell": {"a": 10.665, "b": 6.38, "c": 7.284, "beta": 103.08}, "sites": [["Rb", "2a", 0, 0, 0], ["Rb", "2c", 0, 0, 0.5], ["K", "4i", 0.318, 0, 0.3028], ["V", "4i", 0.3629, 0, 0.8004], ["O", "2b", 0, 0.5, 0], ["O", "4i", 0.2224, 0, 0.868], ["O", "8j", 0.125, 0.2843, 0.3275]], "relaxed_in": "r²SCAN", "starting_structure": "a calculated one from the Open Quantum Materials Database"}, "values": {"mean_charges_e": {"Rb": 0.87, "K": 0.88, "V": 2.22, "O": -1.13}, "charges_of_unlike_sites_e": {"O1": -1.22, "O2": -1.11, "O3": -1.12}, "mean_basin_volumes_Å3": {"Rb": 25.1, "K": 21.3, "V": 7.7, "O": 19.0}}, "ground_state": {"method": "r²SCAN", "program": "our DFT code", "energy_above_hull_meV_per_atom": 28, "magnetic_order": "none"}, "notes_on_the_results": {"notes": ["The remaining notes are on the crystal's structure and ground state.", "The crystal lies 28 meV per atom above another structure of this formula, one from OQMD in space group C2/m too but with its atoms arranged differently."]}, "run_times": {"this_property": ["Our DFT code, r²SCAN single point with Bader charges (13 atoms, 180 k-points): 40 s on 4 vCPUs (Intel Xeon)."]}}